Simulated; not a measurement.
{"formula": "Ba2Cd(HPO4)2(H2PO4)2", "space_group": "P2_1/c", "property": "band gap under pressure", "method": {"name": "r²SCAN, from cells of slightly less and more volume with the shape and atoms relaxed, at 0 K", "program": "dft", "known_error": "In our tests of r²SCAN on nine mostly stiff crystals without moments, the gap's dE/d ln V was on average 1.0 eV from the measured one and its dE/dP 7 meV per GPa, though a soft crystal's error per GPa can be many times that."}, "notes": ["The remaining notes are on the crystal's structure and ground state.", "The gap in r²SCAN is typically 20 to 30% too narrow, by our tests."], "structure": {"cell": {"a": 5.448, "b": 10.17, "c": 12.327, "beta": 100.22}, "sites": [["Ba", "4e", 0.1375, 0.154, 0.3227], ["Cd", "2a", 0, 0, 0], ["H", "4e", 0.2965, 0.5355, 0.066], ["H", "4e", 0.3807, 0.6748, 0.7563], ["H", "4e", 0.4321, 0.1814, 0.0608], ["P", "4e", 0.2372, 0.6971, 0.9472], ["P", "4e", 0.4148, 0.0093, 0.8013], ["O", "4e", 0.0737, 0.7247, 0.5106], ["O", "4e", 0.1614, 0.6967, 0.8233], ["O", "4e", 0.1758, 0.011, 0.8483], ["O", "4e", 0.2405, 0.5482, 0.9835], ["O", "4e", 0.3617, 0.0563, 0.1245], ["O", "4e", 0.3764, 0.5583, 0.1887], ["O", "4e", 0.4784, 0.1596, 0.785], ["O", "4e", 0.4798, 0.239, 0.5196]], "relaxed_in": "r²SCAN", "starting_structure": "a measured one from the Crystallography Open Database"}, "values": {"gap_slope_with_pressure_meV_per_GPa": 98.9, "gap_slope_with_log_volume_eV": -5.61, "least_direct_gap_slope_with_log_volume_eV": -5.61, "hydrostatic_bulk_modulus_GPa": 56.7}, "ground_state": {"method": "r²SCAN", "program": "dft", "energy_above_hull_meV_per_atom": 0, "band_gap_eV": 5.42, "magnetic_order": "none"}, "notes_on_the_results": {"notes": ["With 2% less and more volume (steps of 0.02 in ln V), and the shape and atoms relaxed, the pressure changes by +1.20 and −1.07 GPa, which is a bulk modulus of 56.7 GPa. Each 1% of volume changes a by 0.25%, b by 0.66% and c by 0.07%, and the angles too.", "The r²SCAN gap changes by +113 meV when squeezed and by −111 meV when stretched, so dE/d ln V is −5.61 eV and dE/dP is 98.9 meV per GPa.", "The gap stays direct, so the least direct gap has nearly the same slope."]}, "run_times": {"this_property": ["r²SCAN relaxation in a fixed cell, 7 runs (58 atoms, 72 k-points): from 43 s (4 steps) to 97 s (8 steps) on 16 vCPUs (AMD EPYC), summing to 7.0 min.", "r²SCAN single point with band energies, 3 runs (58 atoms, 16 k-points, bands at 32 k-points): 20 to 25 s each on 16 vCPUs (AMD EPYC), summing to 67 s.", "Together these used 2.2 vCPU-hours."]}}